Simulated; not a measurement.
{"formula": "Hf6RuSb2", "space_group": "P-62m", "property": "optical response and colour of a metal", "method": {"name": "r²SCAN", "program": "dft", "known_error": "In our tests on 21 metals, its reflectance near 633 nm missed the measured one by 4 percentage points in the median, but by 19 to 28 in copper, TiN and AuAl₂, and in an earlier test by 38 in VN."}, "notes": ["The spectrum is that of independent particles, without local fields or spin–orbit coupling. The free electrons' damping isn't calculated, but taken as 0.1 eV. The transitions between bands are smeared by 0.1 eV, and their lifetimes, which would smooth peaks and dips, are left out.", "A reflectance is a flat surface's at normal incidence, and the colour is that of its mirror reflection in daylight. They and ε are means over polarisations. The film is free-standing and has that mean ε, and the sunlight is AM1.5G. The sphere is far smaller than the wavelength, and a value for a range is a mean over photon energy.", "The lowest plasmon is taken as the first energy at which ε₁ rises through zero with an ε₂ under 2, or under 5 if that zero is sharp. The strongest peak of energy loss can lie far higher. Over 8 eV ε₁ often grazes zero, so the plasmon can be many eV wide, and another zero could have counted. Its energy hasn't been tested against measurement."], "structure": {"cell": {"a": 7.797, "c": 3.585}, "sites": [["Hf", "3f", 0.3993, 0, 0], ["Hf", "3g", 0.7515, 0, 0.5], ["Ru", "1a", 0, 0, 0], ["Sb", "2d", "1/3", "2/3", 0.5]], "relaxed_in": "r²SCAN", "starting_structure": "a calculated one, made by putting other elements into a structure from the Materials Project or the Crystallography Open Database and relaxing it with the learned potential PET-OMat"}, "values": {"unscreened_plasma_energy_of_free_electrons_eV": 3.24, "least_unscreened_plasma_energy_over_polarisations_eV": 1.78, "polarisation_of_plasmon_and_onset": "along c", "lowest_plasmon_eV": 18.36, "interband_onset_eV": null, "reflectance_percent": {"450 nm": 47, "550 nm": 51, "633 nm": 53, "650 nm": 53}, "permittivity_at_633_nm": {"ε1": 2.5, "ε2": 21}, "interband_ε2": {"0.5 eV": 58, "0.75 eV": 38, "1 eV": 29, "1.25 eV": 29, "1.5 eV": 27, "2 eV": 20, "3 eV": 16, "5 eV": 11}, "colour_CIELAB": {"L*": 77, "a*": -1, "b*": 3, "C*": 3}, "sunlight_absorbed_by_an_opaque_piece_percent": 44, "daylight_through_a_10_nm_film_percent": 23, "width_of_hyperbolic_range_eV": 0.0, "absorption_of_a_small_sphere_in_water_um2_per_um3": {"400 to 700 nm": 14, "700 to 1350 nm": 4.8}, "mean_interband_ε2_from_800_to_2500_nm": 34}, "ground_state": {"method": "r²SCAN", "program": "dft", "energy_above_hull_meV_per_atom": 15, "magnetic_order": "none"}, "notes_on_the_results": {"notes": ["The free electrons' plasma energy is 3.24 eV (1.8 across c and 5.0 along c). The plasmon is given for light polarised along c, where the crystal conducts best. That polarisation's ε₁ first rises through zero at 1.25 eV, but with an ε₂ of 27 that is too damped to count as a plasmon. The lowest zero that is sharp, or has little loss, is the plasmon at 18.36 eV.", "For light polarised along c, the ε₂ of the transitions between bands is already over 1 at 0.3 eV, the lowest energy that is looked at, so no onset is given. A clear window, in which it stays under 1 just above the plasmon, is looked for only where the plasmon lies under 5 eV.", "At 633 nm, by axis, ε is 4.3 + 21i across c and −1.1 + 20i along c. Depending on the polarisation, it reflects 51% across c and 55% along c, a contrast of 4 points.", "The absorption of a small sphere of it in water has no strong, clear peak between 0.5 and 5 eV, but rises to 46 μm² per μm³ by 5 eV. The sphere's plasmon needs ε₁ near −3.5 and a small ε₂.", "From 2.22 eV to 3.30 eV, ε₁ is negative for one polarisation and positive for another, and that is the widest of several such stretches. But to count as hyperbolic it has to be larger in size than ε₂ in both, and no such range is 0.05 eV wide. Within that stretch it comes nearest at 2.43 eV, where ε is 3.9 + 19i across c and −3.7 + 18i along c."]}, "run_times": {"this_property": ["r²SCAN single point with independent-particle optics (9 atoms, 432 k-points, 90 empty bands, k·p interpolation between the k-points): 94 min on 4 vCPUs (AMD EPYC)."]}}